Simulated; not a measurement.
{"material": "amorphous Sc₂O₃ on Si₃Ge", "family": "amorphous insulators on silicon, germanium and other cubic channels", "design": {"channel": "Si3Ge", "host": "Sc", "guest": null, "share": 0.4, "nitrogen": 0}, "what": "one periodic stack of amorphous Sc₂O₃ and Si₃Ge(001), with two interfaces", "formula": "Sc48Ge24O88Si64", "method": "A stack is periodic, with two abrupt interfaces on Si₃Ge(001), and has no native oxide, interlayer, hydrogen or fixed charge. The insulator has just enough extra anions to take the electrons of the faces' cut bonds. The channel is an unstrained, ordered cell of eight atoms, and not a random alloy. The insulator was melted and quenched between the faces by the learned potential PET-MAD, with every mass set to 25 u, under restraints that keep the channel whole, its back bonds free of anions, the anions apart and the film unpolarised. Then r²SCAN relaxed it for up to about eight steps at one k-point, with the channel's inner planes held, and lined up the two sides by the potentials at their atoms. The insulator's edges are medians over 6 cells of the glass alone, which PET-MAD quenched and r²SCAN relaxed. They are from PBE0 with 1/ε∞ of exact exchange, in one snapshot of PET-MAD's zero-point and 300 K vibrations. The channel's edges are HSE06's at r²SCAN's lattice, with the valence edge raised as spin–orbit coupling raises r²SCAN's. The code is our DFT code, but for the channel's lattice and spin–orbit shift and the glass's ε∞, which are VASP's.", "check_against_measurements": {"summary": "This method failed its check, against internal photoemission from one group on 12 channels and photoemission from seven groups on silicon. Between channels, a change in the insulator's conduction edge over the channel's valence edge was 0.68 eV off (root mean square), where 0.5 was allowed and predicting no change gives 0.70. A change of insulator was 0.69 eV off for electrons, against 0.64, and 0.87 for holes, against 0.92. Without silica, both were about twice as far off as predicting no change. Against internal photoemission, the conduction edges of insulators other than silica lay 0.5 eV too low on silicon, on average, and 0.5 eV too high on germanium. Barriers for holes were 0.7 eV too high on average, and Al₂O₃'s and HfO₂'s on silicon 0.9 to 2.3 eV too high. Nine of the alloy channels weren't compared, SiGe among them. The channel's gap, which the barrier for electrons subtracts, is unchecked, as are the density, the permittivity and the bonds.", "properties": {}}, "caveats": ["The potential feels no long-range field, and it sets where the ions near the interface end up, and so the interface's dipole. Melting eight pairs again in r²SCAN moved their mean barriers by up to 0.7 eV, and the standard errors leave that out.", "A stack has a gap if r²SCAN gives it over 0.3 eV at its one k-point. The others are averaged in, and the mean is unsound if they are the majority.", "By our own rule, a cell is partly crystallised if its cations' strongest Bragg peak is over half a perfect crystal's. Glassy ones have 0.15 to 0.4 of it, and some lie between.", "The hybrid's gaps of these glasses can miss those of real films by about 2 eV either way. Silica's is 9.9 eV against a measured 8.9 (Afanas'ev and Stesmans, 2000)."], "against_photoemission": "This very pair wasn't compared. In the check's Sc₂O₃ on Si, the insulator's conduction edge over the channel's valence edge is 0.33 eV below one group's measured value, and the barrier for holes is 0.51 eV above what follows from that group's gap of the insulator. This design may miss by another amount.", "this_stack": {"electron_barrier_ev": 1.457, "hole_barrier_ev": 3.405, "r2scan_gap_at_one_k_point_ev": 0.858}, "mean_of_all_stacks": {"electron_barrier_ev": 1.84, "hole_barrier_ev": 3.022, "percent_with_a_gap": 90.0}, "partly_crystallised": false, "strongest_bragg_peak_of_the_cations": 0.424, "mean_atom_of_the_channel_faces": {"bonds_to_insulator_anions": 2.0, "bonds_to_insulator_cations": 0.0, "bonds_along_the_face": 0.0, "share_with_under_four_bonds": 0.0}, "largest_force_left_ev_angstrom": 0.088, "quench_ps": 14.1, "structure_from_learned_potential": {"lattice_angstrom": [[10.99, 0.0, 0.0], [0.0, 10.99, 0.0], [0.0, 0.0, 30.379]], "sites_fractional": [["Si", 0.9718, 0.98, 0.4567], ["Si", 0.267, 0.2671, 0.4612], ["Si", 0.9859, 0.5175, 0.4621], ["Si", 0.3049, 0.7836, 0.4533], ["Si", 0.5017, 0.9938, 0.4431], ["Si", 0.7049, 0.1883, 0.4616], ["Si", 0.4808, 0.4698, 0.4594], ["Si", 0.7777, 0.7696, 0.4466], ["Ge", 0.1146, 0.3759, 0.4173], ["Si", 0.3687, 0.1304, 0.4087], ["Ge", 0.1309, 0.8765, 0.4141], ["Si", 0.3882, 0.6233, 0.4104], ["Ge", 0.6253, 0.3589, 0.4149], ["Si", 0.8675, 0.1209, 0.4111], ["Ge", 0.6302, 0.8687, 0.402], ["Si", 0.8865, 0.628, 0.4055], ["Si", 0.9966, 0.2507, 0.3662], ["Ge", 0.2478, 0.0019, 0.3629], ["Si", 0.0086, 0.7534, 0.3624], ["Ge", 0.2464, 0.499, 0.3662], ["Si", 0.4985, 0.2499, 0.3632], ["Ge", 0.7536, 0.0034, 0.3598], ["Si", 0.4999, 0.7442, 0.3607], ["Ge", 0.7495, 0.4967, 0.3651], ["Si", 0.1236, 0.1264, 0.3165], ["Si", 0.3764, 0.3736, 0.3165], ["Si", 0.1236, 0.6264, 0.3165], ["Si", 0.3764, 0.8736, 0.3165], ["Si", 0.6236, 0.1264, 0.3165], ["Si", 0.8764, 0.3736, 0.3165], ["Si", 0.6236, 0.6264, 0.3165], ["Si", 0.8764, 0.8736, 0.3165], ["Si", 0.9986, 0.0014, 0.2723], ["Si", 0.2514, 0.2486, 0.2723], ["Si", 0.9986, 0.5014, 0.2723], ["Si", 0.2514, 0.7486, 0.2723], ["Si", 0.4986, 0.0014, 0.2723], ["Si", 0.7514, 0.2486, 0.2723], ["Si", 0.4986, 0.5014, 0.2723], ["Si", 0.7514, 0.7486, 0.2723], ["Ge", 0.1236, 0.3736, 0.2271], ["Si", 0.3764, 0.1264, 0.2271], ["Ge", 0.1236, 0.8736, 0.2271], ["Si", 0.3764, 0.6264, 0.2271], ["Ge", 0.6236, 0.3736, 0.2271], ["Si", 0.8764, 0.1264, 0.2271], ["Ge", 0.6236, 0.8736, 0.2271], ["Si", 0.8764, 0.6264, 0.2271], ["Si", 0.9986, 0.2486, 0.1809], ["Ge", 0.2514, 0.0014, 0.1809], ["Si", 0.9986, 0.7486, 0.1809], ["Ge", 0.2514, 0.5014, 0.1809], ["Si", 0.4986, 0.2486, 0.1809], ["Ge", 0.7514, 0.0014, 0.1809], ["Si", 0.4986, 0.7486, 0.1809], ["Ge", 0.7514, 0.5014, 0.1809], ["Si", 0.1236, 0.1264, 0.1357], ["Si", 0.3764, 0.3736, 0.1357], ["Si", 0.1236, 0.6264, 0.1357], ["Si", 0.3764, 0.8736, 0.1357], ["Si", 0.6236, 0.1264, 0.1357], ["Si", 0.8764, 0.3736, 0.1357], ["Si", 0.6236, 0.6264, 0.1357], ["Si", 0.8764, 0.8736, 0.1357], ["Si", 0.0015, 0.9994, 0.0911], ["Si", 0.2538, 0.2476, 0.093], ["Si", 0.0014, 0.5026, 0.0905], ["Si", 0.2545, 0.7479, 0.0891], ["Si", 0.5047, 0.0017, 0.0903], ["Si", 0.7546, 0.2466, 0.0903], ["Si", 0.5072, 0.5027, 0.09], ["Si", 0.7577, 0.7402, 0.089], ["Ge", 0.1306, 0.3729, 0.0491], ["Si", 0.3856, 0.1395, 0.0468], ["Ge", 0.1235, 0.875, 0.0439], ["Si", 0.3981, 0.6376, 0.0441], ["Ge", 0.6407, 0.3801, 0.0435], ["Si", 0.889, 0.1305, 0.0457], ["Ge", 0.6362, 0.8726, 0.0458], ["Si", 0.8927, 0.6262, 0.0396], ["Si", 0.0175, 0.2496, 0.0002], ["Ge", 0.2708, 1.0, 0.0024], ["Si", 0.9918, 0.7746, 0.993], ["Ge", 0.2695, 0.4983, 0.0071], ["Si", 0.4826, 0.2896, 0.0026], ["Ge", 0.7798, 0.9851, 0.001], ["Si", 0.4899, 0.7955, 0.9957], ["Ge", 0.8099, 0.4624, 0.9916], ["O", 0.0466, 0.7394, 0.8528], ["O", 0.0782, 0.6307, 0.6094], ["O", 0.6838, 0.6227, 0.6465], ["O", 0.787, 0.4675, 0.5733], ["Sc", 0.7116, 0.5586, 0.7803], ["O", 0.5739, 0.6901, 0.5634], ["Sc", 0.7922, 0.7864, 0.7203], ["O", 0.9251, 0.3431, 0.9731], ["O", 0.5378, 0.551, 0.9056], ["O", 0.7936, 0.4865, 0.9342], ["Sc", 0.2238, 0.091, 0.7786], ["O", 0.3512, 0.7032, 0.7043], ["O", 0.2873, 0.7723, 0.8842], ["O", 0.287, 0.7265, 0.5025], ["Sc", 0.0175, 0.5883, 0.8081], ["Sc", 0.6888, 0.5787, 0.5304], ["Sc", 0.9983, 0.5669, 0.7113], ["O", 0.8044, 0.4607, 0.8429], ["Sc", 0.399, 0.9214, 0.8986], ["O", 0.8704, 0.873, 0.4664], ["O", 0.7125, 0.0254, 0.9505], ["O", 0.5459, 0.2574, 0.9564], ["Sc", 0.2364, 0.6389, 0.6491], ["O", 0.8044, 0.2295, 0.8811], ["O", 0.2857, 0.2336, 0.7104], ["Sc", 0.7003, 0.056, 0.7671], ["O", 0.8691, 0.6426, 0.764], ["Sc", 0.1947, 0.378, 0.8534], ["O", 0.5198, 0.835, 0.8549], ["O", 0.8772, 0.4448, 0.4875], ["O", 0.892, 0.8795, 0.978], ["O", 0.4871, 0.9299, 0.735], ["Sc", 0.9153, 0.3767, 0.8938], ["O", 0.002, 0.1851, 0.6912], ["O", 0.3176, 0.7159, 0.5868], ["O", 0.5182, 0.8204, 0.9441], ["O", 0.5246, 0.5, 0.5111], ["Sc", 0.8616, 0.0447, 0.6693], ["O", 0.9754, 0.9911, 0.6222], ["O", 0.4005, 0.6771, 0.7983], ["O", 0.8216, 0.2097, 0.6332], ["Sc", 0.2009, 0.3669, 0.7497], ["Sc", 0.9413, 0.0952, 0.8487], ["O", 0.7749, 0.7478, 0.9015], ["O", 0.6413, 0.392, 0.7724], ["Sc", 0.437, 0.6567, 0.8612], ["O", 0.4144, 0.9479, 0.5665], ["O", 0.2343, 0.2223, 0.5103], ["O", 0.8324, 0.1735, 0.7933], ["O", 0.0566, 0.9935, 0.8024], ["Sc", 0.2025, 0.3007, 0.5699], ["O", 0.039, 0.7361, 0.9444], ["Sc", 0.0649, 0.8834, 0.7485], ["O", 0.5595, 0.2999, 0.8704], ["O", 0.99, 0.4285, 0.757], ["O", 0.708, 0.8808, 0.7748], ["O", 0.1158, 0.86, 0.5693], ["Sc", 0.4137, 0.4909, 0.5736], ["Sc", 0.6538, 0.1697, 0.9151], ["O", 0.715, 0.6992, 0.4868], ["O", 0.419, 0.8858, 0.4712], ["O", 0.5189, 0.3168, 0.6859], ["O", 0.0143, 0.2655, 0.5705], ["Sc", 0.9383, 0.8388, 0.8964], ["Sc", 0.1771, 0.1277, 0.9084], ["Sc", 0.2684, 0.8928, 0.6062], ["Sc", 0.2812, 0.6148, 0.7568], ["Sc", 0.6556, 0.2334, 0.655], ["O", 0.0541, 0.4949, 0.8739], ["O", 0.1994, 0.5589, 0.9615], ["O", 0.1772, 0.5154, 0.6979], ["Sc", 0.0011, 0.8017, 0.6222], ["O", 0.3699, 0.3749, 0.4676], ["O", 0.0543, 0.2452, 0.8754], ["O", 0.3935, 0.3072, 0.5951], ["O", 0.0111, 0.0386, 0.5026], ["O", 0.9067, 0.9379, 0.7233], ["Sc", 0.6758, 0.7779, 0.6133], ["O", 0.2912, 0.0145, 0.9445], ["O", 0.7331, 0.8974, 0.6636], ["O", 0.3725, 0.4488, 0.7383], ["O", 0.6258, 0.6409, 0.8274], ["O", 0.2514, 0.8864, 0.7774], ["O", 0.1049, 0.173, 0.9686], ["Sc", 0.4363, 0.1705, 0.846], ["Sc", 0.4345, 0.789, 0.5392], ["Sc", 0.666, 0.8929, 0.8937], ["O", 0.5382, 0.0517, 0.8886], ["O", 0.6247, 0.6757, 0.7354], ["O", 0.0603, 0.5965, 0.4977], ["Sc", 0.5205, 0.6463, 0.6795], ["O", 0.9221, 0.707, 0.6771], ["Sc", 0.5591, 0.9717, 0.6745], ["O", 0.3744, 0.8749, 0.0111], ["O", 0.9198, 0.4517, 0.6656], ["O", 0.2955, 0.032, 0.852], ["O", 0.7486, 0.2245, 0.5103], ["Sc", 0.9798, 0.3009, 0.6386], ["O", 0.8213, 0.9681, 0.8684], ["O", 0.1873, 0.4913, 0.7996], ["O", 0.1812, 0.8177, 0.6596], ["O", 0.5729, 0.1017, 0.6245], ["O", 0.1049, 0.2288, 0.7814], ["O", 0.2151, 0.093, 0.5952], ["O", 0.383, 0.3903, 0.9824], ["Sc", 0.3196, 0.8867, 0.711], ["Sc", 0.1587, 0.6544, 0.548], ["Sc", 0.175, 0.8815, 0.8403], ["O", 0.0626, 0.9854, 0.8883], ["Sc", 0.9517, 0.2544, 0.7507], ["O", 0.5764, 0.1638, 0.7964], ["Sc", 0.7028, 0.2967, 0.8252], ["O", 0.3109, 0.2636, 0.8899], ["O", 0.1731, 0.0126, 0.7186], ["O", 0.1738, 0.3057, 0.6382], ["Sc", 0.1902, 0.1303, 0.668], ["Sc", 0.8519, 0.5769, 0.6239], ["O", 0.3388, 0.2477, 0.7961], ["O", 0.1, 0.6923, 0.7586], ["O", 0.4013, 0.5323, 0.6398], ["O", 0.2454, 0.4812, 0.5586], ["Sc", 0.4392, 0.3986, 0.9112], ["Sc", 0.8656, 0.3331, 0.5378], ["Sc", 0.1629, 0.6313, 0.9045], ["Sc", 0.5472, 0.7932, 0.7844], ["Sc", 0.4141, 0.112, 0.5958], ["Sc", 0.7064, 0.5851, 0.8851], ["O", 0.3096, 0.5108, 0.88], ["O", 0.3575, 0.0134, 0.6558], ["O", 0.5966, 0.0834, 0.4711], ["O", 0.5157, 0.8073, 0.6491], ["Sc", 0.3479, 0.3687, 0.6664], ["O", 0.6929, 0.1118, 0.704], ["Sc", 0.4855, 0.309, 0.7519], ["Sc", 0.0571, 0.0391, 0.5646], ["O", 0.844, 0.7385, 0.5912]]}, "structure_after_r2scan": {"lattice_angstrom": [[10.99, 0.0, 0.0], [0.0, 10.99, 0.0], [0.0, 0.0, 30.379]], "sites_fractional": [["Si", 0.9611, 0.9772, 0.4552], ["Si", 0.2621, 0.2707, 0.4612], ["Si", 0.9862, 0.5091, 0.4569], ["Si", 0.2908, 0.7839, 0.4512], ["Si", 0.4927, 0.9921, 0.4411], ["Si", 0.6962, 0.1882, 0.4588], ["Si", 0.472, 0.4779, 0.4628], ["Si", 0.7732, 0.7624, 0.4439], ["Ge", 0.1182, 0.3761, 0.4146], ["Si", 0.3631, 0.1331, 0.4089], ["Ge", 0.1225, 0.8783, 0.413], ["Si", 0.3829, 0.6252, 0.411], ["Ge", 0.6166, 0.3638, 0.417], ["Si", 0.8616, 0.1212, 0.4108], ["Ge", 0.6243, 0.8659, 0.402], ["Si", 0.8831, 0.6244, 0.4033], ["Si", 0.995, 0.2488, 0.3656], ["Ge", 0.2458, 0.0021, 0.3625], ["Si", 0.0061, 0.7515, 0.3614], ["Ge", 0.2484, 0.4992, 0.3647], ["Si", 0.4958, 0.2505, 0.3635], ["Ge", 0.7507, 0.0008, 0.3596], ["Si", 0.4968, 0.7415, 0.3601], ["Ge", 0.7454, 0.4937, 0.3644], ["Si", 0.1236, 0.1264, 0.3165], ["Si", 0.3764, 0.3736, 0.3165], ["Si", 0.1236, 0.6264, 0.3165], ["Si", 0.3764, 0.8736, 0.3165], ["Si", 0.6236, 0.1264, 0.3165], ["Si", 0.8764, 0.3736, 0.3165], ["Si", 0.6236, 0.6264, 0.3165], ["Si", 0.8764, 0.8736, 0.3165], ["Si", 0.9986, 0.0014, 0.2723], ["Si", 0.2514, 0.2486, 0.2723], ["Si", 0.9986, 0.5014, 0.2723], ["Si", 0.2514, 0.7486, 0.2723], ["Si", 0.4986, 0.0014, 0.2723], ["Si", 0.7514, 0.2486, 0.2723], ["Si", 0.4986, 0.5014, 0.2723], ["Si", 0.7514, 0.7486, 0.2723], ["Ge", 0.1236, 0.3736, 0.2271], ["Si", 0.3764, 0.1264, 0.2271], ["Ge", 0.1236, 0.8736, 0.2271], ["Si", 0.3764, 0.6264, 0.2271], ["Ge", 0.6236, 0.3736, 0.2271], ["Si", 0.8764, 0.1264, 0.2271], ["Ge", 0.6236, 0.8736, 0.2271], ["Si", 0.8764, 0.6264, 0.2271], ["Si", 0.9986, 0.2486, 0.1809], ["Ge", 0.2514, 0.0014, 0.1809], ["Si", 0.9986, 0.7486, 0.1809], ["Ge", 0.2514, 0.5014, 0.1809], ["Si", 0.4986, 0.2486, 0.1809], ["Ge", 0.7514, 0.0014, 0.1809], ["Si", 0.4986, 0.7486, 0.1809], ["Ge", 0.7514, 0.5014, 0.1809], ["Si", 0.1236, 0.1264, 0.1357], ["Si", 0.3764, 0.3736, 0.1357], ["Si", 0.1236, 0.6264, 0.1357], ["Si", 0.3764, 0.8736, 0.1357], ["Si", 0.6236, 0.1264, 0.1357], ["Si", 0.8764, 0.3736, 0.1357], ["Si", 0.6236, 0.6264, 0.1357], ["Si", 0.8764, 0.8736, 0.1357], ["Si", 0.9974, 0.0005, 0.0908], ["Si", 0.2497, 0.2499, 0.093], ["Si", 0.9986, 0.5033, 0.0907], ["Si", 0.2513, 0.7502, 0.089], ["Si", 0.5017, 0.0019, 0.09], ["Si", 0.7506, 0.2478, 0.0906], ["Si", 0.5043, 0.5047, 0.0899], ["Si", 0.7535, 0.7419, 0.0889], ["Ge", 0.122, 0.3713, 0.0484], ["Si", 0.3772, 0.137, 0.0468], ["Ge", 0.1154, 0.8737, 0.0429], ["Si", 0.3894, 0.6357, 0.0434], ["Ge", 0.632, 0.3773, 0.0434], ["Si", 0.8784, 0.1276, 0.0452], ["Ge", 0.6275, 0.8695, 0.0445], ["Si", 0.8843, 0.6242, 0.0395], ["Si", 0.0024, 0.2504, 0.0009], ["Ge", 0.2601, 0.0001, 0.0021], ["Si", 0.9794, 0.7721, 0.993], ["Ge", 0.2592, 0.4975, 0.0073], ["Si", 0.4721, 0.2866, 0.0037], ["Ge", 0.7686, 0.9825, 0.9998], ["Si", 0.478, 0.7916, 0.9952], ["Ge", 0.7953, 0.4619, 0.9919], ["O", 0.0185, 0.7332, 0.8519], ["O", 0.0465, 0.6271, 0.6069], ["O", 0.6307, 0.6087, 0.6404], ["O", 0.7633, 0.47, 0.5681], ["Sc", 0.6718, 0.5547, 0.7799], ["O", 0.5575, 0.7403, 0.5584], ["Sc", 0.7576, 0.7812, 0.7223], ["O", 0.9106, 0.3433, 0.9728], ["O", 0.5139, 0.5427, 0.9057], ["O", 0.7725, 0.4807, 0.9341], ["Sc", 0.1889, 0.1022, 0.7811], ["O", 0.3109, 0.6961, 0.703], ["O", 0.2628, 0.7646, 0.8831], ["O", 0.2624, 0.7304, 0.5004], ["Sc", 0.9796, 0.5805, 0.8088], ["Sc", 0.6728, 0.6118, 0.5364], ["Sc", 0.9565, 0.5628, 0.7105], ["O", 0.7792, 0.4557, 0.8422], ["Sc", 0.3754, 0.9121, 0.8993], ["O", 0.8623, 0.8674, 0.4648], ["O", 0.6954, 0.0174, 0.9492], ["O", 0.5285, 0.2519, 0.9563], ["Sc", 0.1985, 0.6346, 0.6478], ["O", 0.7798, 0.2234, 0.8804], ["O", 0.2473, 0.2305, 0.7154], ["Sc", 0.6634, 0.0533, 0.7696], ["O", 0.8287, 0.6336, 0.7625], ["Sc", 0.1741, 0.3693, 0.8519], ["O", 0.4922, 0.8311, 0.8538], ["O", 0.8946, 0.4131, 0.4801], ["O", 0.8802, 0.8764, 0.9755], ["O", 0.4474, 0.9243, 0.7378], ["Sc", 0.8933, 0.3694, 0.8949], ["O", 0.9711, 0.1727, 0.6915], ["O", 0.2844, 0.7197, 0.5867], ["O", 0.5016, 0.8118, 0.9424], ["O", 0.5052, 0.5181, 0.5151], ["Sc", 0.8255, 0.0356, 0.6701], ["O", 0.9208, 0.9763, 0.6192], ["O", 0.3793, 0.6612, 0.7979], ["O", 0.7854, 0.2037, 0.6374], ["Sc", 0.1566, 0.3763, 0.7485], ["Sc", 0.9149, 0.0886, 0.8497], ["O", 0.7515, 0.7411, 0.9014], ["O", 0.6033, 0.388, 0.7736], ["Sc", 0.4139, 0.6462, 0.8613], ["O", 0.3675, 0.9553, 0.5668], ["O", 0.2162, 0.2276, 0.5095], ["O", 0.7988, 0.1682, 0.7931], ["O", 0.0354, 0.9916, 0.8028], ["Sc", 0.1687, 0.2945, 0.5694], ["O", 0.0232, 0.7283, 0.9441], ["Sc", 0.0335, 0.8759, 0.7504], ["O", 0.5333, 0.2936, 0.8711], ["O", 0.9549, 0.4216, 0.7546], ["O", 0.6732, 0.8765, 0.774], ["O", 0.0771, 0.8553, 0.5692], ["Sc", 0.3816, 0.4742, 0.5726], ["Sc", 0.6312, 0.1618, 0.9153], ["O", 0.7124, 0.6803, 0.4818], ["O", 0.4034, 0.8873, 0.469], ["O", 0.4784, 0.3088, 0.6879], ["O", 0.9822, 0.2577, 0.5719], ["Sc", 0.9143, 0.8321, 0.8982], ["Sc", 0.1504, 0.1227, 0.9092], ["Sc", 0.2264, 0.8909, 0.6068], ["Sc", 0.2399, 0.6282, 0.7597], ["Sc", 0.6182, 0.2255, 0.6585], ["O", 0.0292, 0.4862, 0.8741], ["O", 0.1955, 0.55, 0.9587], ["O", 0.1357, 0.5115, 0.6963], ["Sc", 0.9602, 0.7896, 0.6198], ["O", 0.365, 0.3771, 0.4715], ["O", 0.0298, 0.2369, 0.8744], ["O", 0.3586, 0.2996, 0.5948], ["O", 0.9964, 0.0366, 0.5017], ["O", 0.878, 0.9269, 0.7228], ["Sc", 0.6388, 0.78, 0.6157], ["O", 0.2688, 0.0097, 0.9432], ["O", 0.6959, 0.892, 0.6663], ["O", 0.3321, 0.4496, 0.7363], ["O", 0.5992, 0.6376, 0.8292], ["O", 0.2138, 0.837, 0.7762], ["O", 0.0849, 0.1729, 0.9678], ["Sc", 0.4076, 0.1648, 0.848], ["Sc", 0.3996, 0.8007, 0.5389], ["Sc", 0.6416, 0.8848, 0.8939], ["O", 0.5124, 0.0449, 0.8888], ["O", 0.5892, 0.6715, 0.7344], ["O", 0.0446, 0.5966, 0.494], ["Sc", 0.4796, 0.6392, 0.6797], ["O", 0.8729, 0.6952, 0.6736], ["Sc", 0.5227, 0.9668, 0.6778], ["O", 0.3626, 0.8741, 0.0071], ["O", 0.8814, 0.4422, 0.6644], ["O", 0.2694, 0.0247, 0.8484], ["O", 0.7338, 0.2213, 0.5086], ["Sc", 0.9467, 0.2921, 0.639], ["O", 0.7961, 0.96, 0.8672], ["O", 0.1503, 0.4942, 0.7993], ["O", 0.1377, 0.8138, 0.6597], ["O", 0.5363, 0.0942, 0.6276], ["O", 0.0681, 0.2321, 0.7819], ["O", 0.1718, 0.0868, 0.5983], ["O", 0.3721, 0.3873, 0.9837], ["Sc", 0.2844, 0.8787, 0.7116], ["Sc", 0.1326, 0.6548, 0.546], ["Sc", 0.1495, 0.8725, 0.8405], ["O", 0.0365, 0.9784, 0.8883], ["Sc", 0.9158, 0.2474, 0.7503], ["O", 0.5377, 0.1615, 0.7967], ["Sc", 0.6727, 0.2947, 0.8262], ["O", 0.2849, 0.2563, 0.8918], ["O", 0.148, 0.0067, 0.724], ["O", 0.1433, 0.2984, 0.6401], ["Sc", 0.1568, 0.1259, 0.672], ["Sc", 0.8035, 0.5641, 0.6243], ["O", 0.3011, 0.2574, 0.8016], ["O", 0.0509, 0.6812, 0.7564], ["O", 0.3625, 0.5264, 0.6382], ["O", 0.2136, 0.4758, 0.5582], ["Sc", 0.4142, 0.3916, 0.913], ["Sc", 0.8462, 0.3358, 0.534], ["Sc", 0.1408, 0.6216, 0.9042], ["Sc", 0.512, 0.7902, 0.7854], ["Sc", 0.3755, 0.1083, 0.5996], ["Sc", 0.6831, 0.5777, 0.886], ["O", 0.2884, 0.5011, 0.8768], ["O", 0.3199, 0.009, 0.6581], ["O", 0.5896, 0.0813, 0.4676], ["O", 0.4791, 0.8039, 0.6516], ["Sc", 0.3093, 0.3686, 0.6689], ["O", 0.6571, 0.1039, 0.7065], ["Sc", 0.4426, 0.3113, 0.7542], ["Sc", 0.0158, 0.0346, 0.5653], ["O", 0.7981, 0.7208, 0.5874]]}, "definitions": "The barrier for holes is the channel's valence edge less the insulator's, and that for electrons is the insulator's conduction edge less the channel's. By our own rule, the glass's valence edge passes over one filled level for every 20 anions, which in oxides usually puts it 0.2 to 0.7 eV under the highest, and with nitrogen can put it further. Its conduction edge passes over up to as many empty levels that are spread over fewer than ten atoms.", "run_times": ["r²SCAN and HSE06 on the channel's crystal in our DFT code (8 atoms): 120 s on 16 vCPUs (Intel Xeon).", "melt, quench and vibrations of the glass with PET-MAD, 6 runs (105 atoms): 959 to 2,937 s each on 4 vCPUs (AMD EPYC, Intel Xeon).", "r²SCAN relaxation of the glass in our DFT code, 6 runs (105 atoms): 75 to 466 s each on 16 vCPUs (AMD EPYC, Intel Xeon).", "levels of the glass in our DFT code, once with HSE06 and twice with dielectric-dependent PBE0, 6 runs (105 atoms): 253 to 497 s each on 16 vCPUs (AMD EPYC).", "melt and quench of the insulator on the channel with PET-MAD, 10 runs (224 atoms): 526 to 924 s each on 16 vCPUs (Intel Xeon).", "r²SCAN relaxation of the stack in our DFT code, 10 runs (224 atoms): 149 to 356 s each on 16 vCPUs (AMD EPYC)."]}